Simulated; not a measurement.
{"series": "Selective deposition: Mo(NMe₂)₄ [tetrakis(dimethylamido)molybdenum], with no inhibitor, on two surfaces. The first is bare Mo(110), and the second is each member in turn", "what_changes": "the second surface", "about": "These values are gathered from the members' own records, and the series may have further members that aren't given here. A pair of members is compared in the methods that have both. The methods disagree on it if two put it in opposite orders, each by more than any stated margin, and it's otherwise too close to tell if one is within that margin. Signs are counted likewise. A percentage is null where the mean size is within the margin. Agreement between methods doesn't show that they're right.", "quantities": [{"quantity": "log₁₀ of the precursor's uptake on the first surface over that on the second, at 250 °C", "methods_and_checks": ["Plane-wave PAW DFT, on periodic slabs. Learned potentials quenched any glass and proposed the poses and paths, and r²SCAN+rVV10 refined the lowest, so it gives the structures, bond lengths and charges. The other functionals' energies are single points on those structures, with hybrids only where the slab has a gap. A lower pose or path may exist, and only a few sorts of first reaction were searched. Rates are by transition-state theory, with the precursor at 10 Pa, and some vibrations only estimated. They can't exceed the collisions, so methods that reach that limit agree whatever their barriers. The precursor's uptake is how often an empty site gains it for at least a second. Where the bound molecule stays that long, every collision is assumed to count, less any that a calculated saddle before that state turns back. Otherwise it's the collisions times the chance of its likeliest reaction that leaves its central atom there. It has a range where a product can fall back or carry that atom off, or where the whole molecule, if it ignored its neighbours, would fill most sites but leaves within a second, as the further step that uses that state up takes a second or no time. Where r²SCAN+rVV10 has a by-product leave within that second, its calculated exit is the further step, and gives no range. A method that gives a member such a range has no value for it, so the tallies leave it out, and can overstate the agreement. An H that splits off on a metal is assumed not to return. rev-vdW-DF2 and optB88-vdW are close kin, so their agreement shows little. A star marks what is bound to the surface, and ·H a molecule or ligand that has taken up a hydrogen. This method's transition states missed our check against measurements: r²SCAN+rVV10 put 18 of 19, mostly of small molecules on silicon and metals, lower against the gas than experiments do, and was off by 0.38 eV on average (76% of their mean size, or 3.7 decades in a rate at 250 °C), and rev-vdW-DF2 by 0.30 eV (59%). A second check judged r²SCAN+rVV10's mean errors by pass marks that we fixed beforehand. Its measurements are mostly of small molecules, and its desorptions mostly of weakly bound ones, near 200 K. The 55 free-energy barriers to desorption from metals were 22% off, mostly too high, which passes, but is no better than guessing one value for all (rev-vdW-DF2 was 30% off, mostly too low, and misses). Without Au and Ag r²SCAN+rVV10's error is 32%, which would miss. The 31 on bare oxides and graphite were 18% off, which passes (rev-vdW-DF2 was 29% off, and misses). The 20 prefactors of desorption were 1.5 decades off, mostly too high, which only just passes, but is no better than guessing one value for all. The 16 free-energy barriers to a first reaction on metals were 26% off, mostly too low, which misses (rev-vdW-DF2 was 26% off, mostly too low, and misses). The 14 free-energy barriers to a layer's decomposition on metals were 51% off, mostly too high, which misses, and is no better than guessing one value for all (rev-vdW-DF2 was 50% off, and misses). The worst was four times too high, in a perfect layer that left its fragments no free site, and 3 more layers gave no value. The 10 chances that a precursor reacts at a collision were 4.2 decades off, too high in 8, which misses, and is no better than guessing one value for all (rev-vdW-DF2 was 4.0 decades off, too high in 8, and misses). About half of those references are our estimates from the dose that saturates a face, whereas the calculation is for its best site. The 12 chances that H₂ or CH₄ reacts at a collision with a metal were 1.6 decades off, too high in 12, which passes (rev-vdW-DF2 was 1.0 decades off, too high in 10, and passes). The 43 full layers' densities were 27% off, which misses. On metals the outcome was right for 42 of 43 molecules that react on heating, and 18 of 27 that leave whole, which misses. Another 5 of its slowest cases hadn't ended. No rate was checked for a precursor of Mo, Ru or Hf, on a native oxide, or for any precursor on a layer. Such calculations failed our test of whether they predict a measured selectivity. A kinetic rule, which we fixed beforehand, turned their energies into a call of growth on one surface, on the other, or with no selectivity. It was right for 22 of 50 published cases (44%), where always saying “no selectivity” is right for 25. Of the 25 selective cases it got 6 and had 3 backwards, and it called 9 of the other 25 selective. Where all the functionals agreed it was right for 19 of 38. On 24 further cases it got 11, as does that same guess. This tests the slabs, the energies and that rule together, and says nothing of any one energy's accuracy. The simpler comparisons of rates that are given here weren't tested themselves, and neither they nor the methods' agreement should be read as a forecast of whether or where a film grows. Each surface is one small, ideal patch, which is taken to stay as it is. A rate is that of the most reactive site that was found, however scarce, so a face with few such sites can seem as reactive as one with many. Steps, grain boundaries, dirt, later reactions, the precursor's decomposition in the gas and the growth of nuclei are left out, so a ratio of first steps' rates isn't a film's selectivity."], "members": [{"member": "AlN(0001), with NH₂ on three in four of the top Al atoms and NH₃ on the rest", "note": "By r²SCAN+rVV10, on Mo(110) the precursor binds by 4.3 eV and stays, and is assumed to be taken up at every collision, which is an upper limit, as any barrier on its way in is left out. On Mo(110) its bound state already has a bond far longer than in the gas, and so is partly reacted. On AlN the precursor is taken up by reacting (N–H* + Mo(NMe₂)₄ → N–Mo(NMe₂)₃* + HNMe₂), at under 10^-10 s⁻¹. On AlN that reaction may have an easier way than the one that is given, so the rate may be too low. Its calculated uptake is at least tenfold faster on Mo(110) by all 3 methods. Its binding on Mo(110) has these doubts. The bound molecule has a bond far longer than in the gas (Mo–N, by 21%), so it's only loosely called whole. Its binding on AlN has these doubts. D3's coefficients for Mo switch near these structures, by a step of about 0.15 eV for each such atom, so HSE06-D3(BJ)'s values are less sure. Its reaction on AlN has these doubts. Another proposed path, which might be lower, came to nothing in DFT. On its path the molecule comes near its periodic image, so the values include that contact. ", "r²SCAN+rVV10": 18.0, "rev-vdW-DF2": 20.4, "optB88-vdW": 16.7}, {"member": "amorphous HfO₂ with 6.7 OH per nm²", "note": "By r²SCAN+rVV10, on Mo(110) the precursor binds by 4.3 eV and stays, and is assumed to be taken up at every collision, which is an upper limit, as any barrier on its way in is left out. On Mo(110) its bound state already has a bond far longer than in the gas, and so is partly reacted. On HfO₂ the precursor is taken up by reacting (O–H* + Mo(NMe₂)₄ → O–Mo(NMe₂)₃* + HNMe₂), at about 10^4 s⁻¹. Its calculated uptake is within tenfold on the two by r²SCAN+rVV10 and optB88-vdW, but at least tenfold faster on Mo(110) by rev-vdW-DF2. It's over 1 s⁻¹ on both by all 3 methods. Its binding on Mo(110) has these doubts. The bound molecule has a bond far longer than in the gas (Mo–N, by 21%), so it's only loosely called whole. Its binding on HfO₂ has these doubts. D3's coefficients for Mo switch near these structures, by a step of about 0.11 eV for each such atom, so HSE06-D3(BJ)'s values are less sure. The single point of the bound molecule has a force of 0.37 eV/Å, where the run that made its structure had 0.02. Its reaction on HfO₂ has these doubts. The total spin changes on its way, and that crossing wasn't calculated. ", "r²SCAN+rVV10": 0.0, "rev-vdW-DF2": 2.8, "optB88-vdW": 0.1}, {"member": "amorphous SiO₂ with 4.1 OH per nm²", "note": "By r²SCAN+rVV10, on Mo(110) the precursor binds by 4.3 eV and stays, and is assumed to be taken up at every collision, which is an upper limit, as any barrier on its way in is left out. On Mo(110) its bound state already has a bond far longer than in the gas, and so is partly reacted. On SiO₂ the precursor is taken up by reacting (O–H* + Mo(NMe₂)₄ → O–Mo(NMe₂)₃* + HNMe₂), at about 10^4 s⁻¹. On SiO₂ DFT didn't search for a barrier on the way to that path's start, so the rate may be too high. Its calculated uptake is within tenfold on the two by all 3 methods. It's over 1 s⁻¹ on both by all 3 methods. Its binding on Mo(110) has these doubts. The bound molecule has a bond far longer than in the gas (Mo–N, by 21%), so it's only loosely called whole. Its reaction on SiO₂ has these doubts. ", "r²SCAN+rVV10": 0.0, "rev-vdW-DF2": 0.0, "optB88-vdW": 0.0}, {"member": "amorphous Si₃N₄ with 4.3 NH₂ and 4.3 NH per nm²", "note": "By r²SCAN+rVV10, on Mo(110) the precursor binds by 4.3 eV and stays, and is assumed to be taken up at every collision, which is an upper limit, as any barrier on its way in is left out. On Mo(110) its bound state already has a bond far longer than in the gas, and so is partly reacted. On Si₃N₄ the precursor is taken up by reacting (N–H* + Mo(NMe₂)₄ → N–Mo(NMe₂)₃* + HNMe₂), at about 10^-2 s⁻¹. Its calculated uptake is at least tenfold faster on Mo(110) by all 3 methods. Its binding on Mo(110) has these doubts. The bound molecule has a bond far longer than in the gas (Mo–N, by 21%), so it's only loosely called whole. Its binding on Si₃N₄ has these doubts. D3's coefficients for Mo switch near these structures, by a step of about 0.11 eV for each such atom, so HSE06-D3(BJ)'s values are less sure. Its reaction on Si₃N₄ has these doubts. The total spin changes on its way, and that crossing wasn't calculated. ", "r²SCAN+rVV10": 5.7, "rev-vdW-DF2": 7.2, "optB88-vdW": 4.2}, {"member": "amorphous Ta₂O₅ with 4.7 OH per nm²", "note": "By r²SCAN+rVV10, on Mo(110) the precursor binds by 4.3 eV and stays, and is assumed to be taken up at every collision, which is an upper limit, as any barrier on its way in is left out. On Mo(110) its bound state already has a bond far longer than in the gas, and so is partly reacted. On Ta₂O₅ the precursor is taken up by reacting (O–H* + Mo(NMe₂)₄ → O–Mo(NMe₂)₃* + HNMe₂), at about 10^4 s⁻¹. On Ta₂O₅ DFT didn't search for a barrier on the way to that path's start, so the rate may be too high. Its calculated uptake is within tenfold on the two by all 3 methods. It's over 1 s⁻¹ on both by all 3 methods. Its binding on Mo(110) has these doubts. The bound molecule has a bond far longer than in the gas (Mo–N, by 21%), so it's only loosely called whole.", "r²SCAN+rVV10": 0.0, "rev-vdW-DF2": 0.0, "optB88-vdW": 0.0}, {"member": "amorphous TiO₂ with 4.1 OH per nm²", "note": "By r²SCAN+rVV10, on Mo(110) the precursor binds by 4.3 eV and stays, and is assumed to be taken up at every collision, which is an upper limit, as any barrier on its way in is left out. On Mo(110) its bound state already has a bond far longer than in the gas, and so is partly reacted. On TiO₂ the precursor binds by 2.6 eV and stays, and is assumed to be taken up at every collision, which is an upper limit, as any barrier on its way in is left out. Its calculated uptake is within tenfold on the two by all 3 methods. It's over 1 s⁻¹ on both by all 3 methods. Its binding on Mo(110) has these doubts. The bound molecule has a bond far longer than in the gas (Mo–N, by 21%), so it's only loosely called whole. Its binding on TiO₂ has these doubts. In r²SCAN+rVV10 both the bound molecule and the face have gained spin, so an electron has probably moved between them, and the binding includes that.", "r²SCAN+rVV10": 0.0, "rev-vdW-DF2": 0.0, "optB88-vdW": 0.0}, {"member": "methylated amorphous SiO₂ (a model of SiOCH), with 2.8 Si–CH₃ and 1.4 OH per nm²", "note": "By r²SCAN+rVV10, on Mo(110) the precursor binds by 4.3 eV and stays, and is assumed to be taken up at every collision, which is an upper limit, as any barrier on its way in is left out. On Mo(110) its bound state already has a bond far longer than in the gas, and so is partly reacted. On SiOCH the precursor is taken up by reacting (O–H* + Mo(NMe₂)₄ → O–Mo(NMe₂)₃* + HNMe₂), at about 10^4 s⁻¹. Its calculated uptake is within tenfold on the two by all 3 methods. It's over 1 s⁻¹ on both by all 3 methods. Its binding on Mo(110) has these doubts. The bound molecule has a bond far longer than in the gas (Mo–N, by 21%), so it's only loosely called whole. Its reaction on SiOCH has these doubts. The total spin changes on its way, and that crossing wasn't calculated.", "r²SCAN+rVV10": 0.0, "rev-vdW-DF2": 0.2, "optB88-vdW": 0.0}]}, {"quantity": "the precursor's binding energy on the first clean surface less that on the second, in eV, which is negative where the first binds it more strongly", "methods_and_checks": ["Plane-wave PAW DFT, on periodic slabs. Learned potentials quenched any glass and proposed the poses and paths, and r²SCAN+rVV10 refined the lowest, so it gives the structures, bond lengths and charges. The other functionals' energies are single points on those structures, with hybrids only where the slab has a gap. A lower pose or path may exist, and only a few sorts of first reaction were searched. This method's transition states missed our check against measurements: r²SCAN+rVV10 put 18 of 19, mostly of small molecules on silicon and metals, lower against the gas than experiments do, and was off by 0.38 eV on average (76% of their mean size, or 3.7 decades in a rate at 250 °C), and rev-vdW-DF2 by 0.30 eV (59%). A second check judged r²SCAN+rVV10's mean errors by pass marks that we fixed beforehand. Its measurements are mostly of small molecules, and its desorptions mostly of weakly bound ones, near 200 K. The 55 free-energy barriers to desorption from metals were 22% off, mostly too high, which passes, but is no better than guessing one value for all (rev-vdW-DF2 was 30% off, mostly too low, and misses). Without Au and Ag r²SCAN+rVV10's error is 32%, which would miss. The 31 on bare oxides and graphite were 18% off, which passes (rev-vdW-DF2 was 29% off, and misses). The 20 prefactors of desorption were 1.5 decades off, mostly too high, which only just passes, but is no better than guessing one value for all. The 16 free-energy barriers to a first reaction on metals were 26% off, mostly too low, which misses (rev-vdW-DF2 was 26% off, mostly too low, and misses). The 14 free-energy barriers to a layer's decomposition on metals were 51% off, mostly too high, which misses, and is no better than guessing one value for all (rev-vdW-DF2 was 50% off, and misses). The worst was four times too high, in a perfect layer that left its fragments no free site, and 3 more layers gave no value. The 10 chances that a precursor reacts at a collision were 4.2 decades off, too high in 8, which misses, and is no better than guessing one value for all (rev-vdW-DF2 was 4.0 decades off, too high in 8, and misses). About half of those references are our estimates from the dose that saturates a face, whereas the calculation is for its best site. The 12 chances that H₂ or CH₄ reacts at a collision with a metal were 1.6 decades off, too high in 12, which passes (rev-vdW-DF2 was 1.0 decades off, too high in 10, and passes). The 43 full layers' densities were 27% off, which misses. On metals the outcome was right for 42 of 43 molecules that react on heating, and 18 of 27 that leave whole, which misses. Another 5 of its slowest cases hadn't ended. No rate was checked for a precursor of Mo, Ru or Hf, on a native oxide, or for any precursor on a layer. These are calculated steps on ideal slabs, and no forecast of whether or where a film grows, even where the methods agree. A rule that we built on such steps called 22 of 50 published cases of selective deposition rightly (44%), where always saying “no selectivity” gets 25."], "members": [{"member": "AlN(0001), with NH₂ on three in four of the top Al atoms and NH₃ on the rest", "note": "Its binding on Mo(110) has these doubts. The bound molecule has a bond far longer than in the gas (Mo–N, by 21%), so it's only loosely called whole. Its binding on AlN has these doubts. D3's coefficients for Mo switch near these structures, by a step of about 0.15 eV for each such atom, so HSE06-D3(BJ)'s values are less sure.", "r²SCAN+rVV10": -3.65, "rev-vdW-DF2": -3.32, "optB88-vdW": -3.02}, {"member": "amorphous HfO₂ with 6.7 OH per nm²", "note": "Its binding on Mo(110) has these doubts. The bound molecule has a bond far longer than in the gas (Mo–N, by 21%), so it's only loosely called whole. Its binding on HfO₂ has these doubts. D3's coefficients for Mo switch near these structures, by a step of about 0.11 eV for each such atom, so HSE06-D3(BJ)'s values are less sure. The single point of the bound molecule has a force of 0.37 eV/Å, where the run that made its structure had 0.02.", "r²SCAN+rVV10": -2.81, "rev-vdW-DF2": -2.91, "optB88-vdW": -2.5}, {"member": "amorphous SiO₂ with 4.1 OH per nm²", "note": "Its binding on Mo(110) has these doubts. The bound molecule has a bond far longer than in the gas (Mo–N, by 21%), so it's only loosely called whole.", "r²SCAN+rVV10": -2.94, "rev-vdW-DF2": -2.62, "optB88-vdW": -2.29}, {"member": "amorphous Si₃N₄ with 4.3 NH₂ and 4.3 NH per nm²", "note": "Its binding on Mo(110) has these doubts. The bound molecule has a bond far longer than in the gas (Mo–N, by 21%), so it's only loosely called whole. Its binding on Si₃N₄ has these doubts. D3's coefficients for Mo switch near these structures, by a step of about 0.11 eV for each such atom, so HSE06-D3(BJ)'s values are less sure.", "r²SCAN+rVV10": -3.49, "rev-vdW-DF2": -3.19, "optB88-vdW": -2.84}, {"member": "amorphous Ta₂O₅ with 4.7 OH per nm²", "note": "Its binding on Mo(110) has these doubts. The bound molecule has a bond far longer than in the gas (Mo–N, by 21%), so it's only loosely called whole.", "r²SCAN+rVV10": -2.18, "rev-vdW-DF2": -1.96, "optB88-vdW": -1.55}, {"member": "amorphous TiO₂ with 4.1 OH per nm²", "note": "Its binding on Mo(110) has these doubts. The bound molecule has a bond far longer than in the gas (Mo–N, by 21%), so it's only loosely called whole. Its binding on TiO₂ has these doubts. In r²SCAN+rVV10 both the bound molecule and the face have gained spin, so an electron has probably moved between them, and the binding includes that.", "r²SCAN+rVV10": -1.76, "rev-vdW-DF2": -1.93, "optB88-vdW": -1.47}, {"member": "methylated amorphous SiO₂ (a model of SiOCH), with 2.8 Si–CH₃ and 1.4 OH per nm²", "note": "Its binding on Mo(110) has these doubts. The bound molecule has a bond far longer than in the gas (Mo–N, by 21%), so it's only loosely called whole.", "r²SCAN+rVV10": -3.39, "rev-vdW-DF2": -3.04, "optB88-vdW": -2.72}]}]}